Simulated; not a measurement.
{"formula": "SiI4", "space_group": "Pa-3", "property": "relaxed structure and ground state", "method": {"name": "PBE", "program": "VASP 6.6.1", "in_general": "The crystal is relaxed with density functional theory in VASP, a plane-wave PAW code, using PBE, a GGA functional, with spin. DFT starts from a learned potential's guess (PET-MAD or PET-OMat) where that lies near the starting structure, and from the starting structure too where the guess goes far. A few collinear magnetic orders are tried wherever a moment survives, and the relaxation keeps the starting symmetry unless such an order lowers it. All this is at 0 K, for perfectly ordered crystals, without zero-point energy, spin–orbit coupling, a Hubbard U or long-range dispersion forces. VASP gives the energies, forces and stresses, and our own optimiser moves the atoms and the cell, with the stress corrected for the finite cutoff.", "caveats": ["Spin–orbit coupling, which is left out, may narrow this gap. In our tests on 207 iodides, pooled over methods from PBE and r²SCAN to hybrids and G₀W₀, it took 0.2 eV off the gap in the median, and up to 0.5."]}, "caution": "Some of these results are doubtful; see the notes after them.", "values": {"volume_Å3_per_atom": 56.68, "density_g_per_cm3": 3.14, "formation_energy_eV_per_atom": -0.379, "band_gap_eV": 2.81, "least_direct_gap_eV": 2.81, "magnetic_order": "none"}, "structure": {"cell": {"a": 13.137}, "sites": [["Si", "8c", 0.1356, 0.1356, 0.1356], ["I", "8c", 0.2434, 0.2434, 0.2434], ["I", "24d", 0.0151, 0.2427, 0.0403]], "relaxed_in": "PBE", "starting_structure": "a measured one from the Crystallography Open Database", "before_relaxation": {"space_group": "Pa-3", "cell": {"a": 11.98}, "sites": [["Si", "8c", 0.1307, 0.1307, 0.1307], ["I", "8c", 0.2471, 0.2471, 0.2471], ["I", "24d", 0.0081, 0.248, 0.02]]}}, "measured": ["Measured at an unlisted temperature: a = 11.980 Å (Monatshefte für Chemie 131, 813, 2000; COD 1525681). The relaxed volume is 31.9% larger. In the measured cell, the relaxed fractional coordinates put every atom within 0.27 Å of its measured place."], "notes_on_the_results": {"notes": ["Relaxed SiI₄: space group Pa-3, 40 atoms in the primitive cell, 56.68 Å³ per atom, 3.14 g/cm³", "Neighbours: Si has 4 I (1 at 2.45 and 3 at 2.46 Å) [SiI₄ tetrahedron]. I1 has 1 Si at 2.45 Å. I2 has 1 Si at 2.46 Å.", "The strongest bonds, judged by their lengths, form separate SiI₄ groups, and the shortest contact between those is I–I at 4.56 Å.", "Formation energy: −0.379 eV per atom, from Si (space group Fd-3m) and solid I₂ (space group Cmce).", "Magnetism: no moments survive from a start with parallel spins.", "Band gap (PBE): 2.81 eV, direct, at Γ. Spin–orbit coupling, which is left out, may narrow this gap. In our tests on 207 iodides, pooled over methods from PBE and r²SCAN to hybrids and G₀W₀, it took 0.2 eV off the gap in the median, and up to 0.5."], "on_the_method": {"caveats": ["Its layers, chains or molecules are all but unbound in this functional, so its volume probably depends on where the relaxation stopped."]}}, "run_times": {"this_calculation": ["VASP, PBE single point (40 atoms, 4 k-points, spin-polarised, light settings): 1.9 min on 32 vCPUs (Intel Xeon).", "The learned potential PET-OMat, finite-difference Hessian to precondition DFT's relaxation, 3 runs (40 atoms): 8 to 11 s each on 4 vCPUs, summing to 27 s.", "VASP, PBE relaxation, 3 runs (40 atoms): from 6.4 min (4 k-points, 3 steps) to 11 min (4 k-points, 10 steps) on 32 vCPUs, summing to 28 min.", "VASP, PBE single point with band energies (40 atoms, 4 k-points, bands at 8 k-points): 5.0 min on 32 vCPUs (Intel Xeon).", "Together these used 19 vCPU-hours."]}}